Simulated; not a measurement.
{"formula": "La2NiPdAs2", "space_group": "P-6m2", "property": "band gap", "method": {"name": "HSE06, without phonons or spin–orbit coupling", "program": "dft", "known_error": "In our tests HSE06 closed several narrow gaps, of up to 0.3 eV, and an optical one of 0.75 eV. A zero can also be false where the real crystal has a lower symmetry."}, "structure": {"cell": {"a": 4.294, "c": 8.108}, "sites": [["La", "2g", 0, 0, 0.2466], ["Ni", "1c", "1/3", "2/3", 0], ["Pd", "1f", "2/3", "1/3", 0.5], ["As", "1d", "1/3", "2/3", 0.5], ["As", "1e", "2/3", "1/3", 0]], "relaxed_in": "r²SCAN", "starting_structure": "a calculated one from the Open Quantum Materials Database"}, "values": {"band_gap_eV": 0.0}, "ground_state": {"method": "r²SCAN", "program": "dft", "energy_above_hull_meV_per_atom": 48, "band_gap_eV": 0.0, "magnetic_order": "none"}, "run_times": {"this_property": ["HSE06 single point with band energies (6 atoms, 196 k-points, bands at 2 k-points): 37 s on 16 vCPUs (AMD EPYC)."]}}